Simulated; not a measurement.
{"formula": "TaMnB3", "space_group": "Cmcm", "property": "plasma frequency and Fermi velocity", "method": {"name": "r²SCAN", "program": "The DFT code and BoltzTraP2 26.3.1", "known_error": "In our tests on 28 metals, its plasma frequencies missed the measured ones by 13% in the median and were mostly too high, most of all in the magnets Fe and FeSn, at 1.7 and 2.6 times the measured."}, "notes": ["BoltzTraP2 interpolated the bands from 567 irreducible k-points. The sums over the Fermi surface are at 300 K, without spin–orbit coupling. The plasma frequency is Drude's, unscreened. All electrons are taken to have one mean free path λ, which isn't calculated. Correlations that make electrons heavier are left out.", "These are the figures of the magnetic order that is given, and can change much with that order.", "The remaining notes are on the crystal's structure and ground state.", "r²SCAN can give a metal moments that are too large, or that the real one lacks, and can choose the wrong order."], "values": {"plasma_frequency_eV": 3.91, "rms_fermi_velocity_1e5_m_per_s": 4.42, "resistivity_times_mean_free_path_1e-16_ohm_m2": 15.4, "lowest_plasma_frequency_eV": 2.91, "highest_plasma_frequency_eV": 4.81, "resistivity_times_mean_free_path_along_best_axis_1e-16_ohm_m2": 10.1, "resistivity_times_mean_free_path_along_worst_axis_1e-16_ohm_m2": 30.5}, "structure": {"cell": {"a": 3.197, "b": 18.258, "c": 3.049}, "sites": [["Ta", "4c", 0, 0.0739, 0.25], ["Mn", "4c", 0, 0.7943, 0.25], ["B", "4c", 0, 0.3749, 0.25], ["B", "4c", 0, 0.4752, 0.25], ["B", "4c", 0, 0.677, 0.25]], "relaxed_in": "r²SCAN", "starting_structure": "a calculated one from the Open Quantum Materials Database"}, "ground_state": {"method": "r²SCAN", "program": "dft", "energy_above_hull_meV_per_atom": 16, "magnetic_order": "antiferromagnetic"}, "notes_on_the_results": {"notes": ["The plasma frequency is 4.81 eV along c, 3.78 along a and 2.91 along b, with a root mean square of 3.91. On their own k-mesh, these sums have 0.27 states per eV and atom at the Fermi level.", "The resistivity times λ is 10.1 × 10⁻¹⁶ Ω m² along c, 15.9 along a and 30.5 along b, with a harmonic mean of 15.4."]}, "run_times": {"this_property": ["r²SCAN single point with band energies, 5 runs (20 atoms, 480 k-points, spin-polarised): from 27 s (bands at 100 k-points) to 44 s (bands at 320 k-points) on 16 vCPUs (AMD EPYC), summing to 3.0 min.", "BoltzTraP2, band interpolation and Boltzmann transport, 3 runs (20 atoms, 14 bands): from 6 s (100 irreducible k-points) to 12 s (567 irreducible k-points) on 4 vCPUs (AMD EPYC), summing to 25 s.", "Together these used 50 vCPU-minutes."]}}